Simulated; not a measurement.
{"material": "amorphous DyTaO₄ on 4H-SiC", "family": "amorphous insulators on GaN and silicon carbide", "design": {"channel": "4H-SiC", "host": "Dy", "guest": "Ta", "share": 0.5, "nitrogen": 0}, "what": "one cell of amorphous DyTaO₄", "formula": "Dy16Ta16O64", "method": "Quenched from the melt with the learned potential PET-MAD, which also gave the vibrations, and relaxed with its cell in r²SCAN (our DFT code). The gap with vibrations is from one snapshot, so its difference from the gap at rest is noisy. A gap is at Γ. It passes over one filled level for every 20 anions, and up to as many empty ones that are spread over fewer than ten atoms. The optical permittivity is from r²SCAN in VASP.", "check_against_measurements": {"summary": "Barriers for holes were compared with 18 photoemission values from three groups, mostly of simple oxides on GaN. A change of insulator within one group's values was 0.63 eV off, against 1.03 eV for predicting no change, but among the metal oxides alone it was hardly better than predicting no change. Barriers for electrons failed the same check (1.6 eV off, no better than no change), and oxynitrides, the interface's own dipole and the other properties are unchecked.", "properties": {"barrier for holes": {"bar": "missed, with an error in a change of 0.63 eV, where 0.5 was allowed and predicting no change gives 1.03", "least_change_taken_as_resolved": "0.65 eV"}}, "failed": {"barrier for electrons": "an error in a change of 1.63 eV, against a bar of 0.50 and 1.60 for predicting no change"}}, "known_limit": "Against 12 measured cases on GaN and SiC, ten of this method's conduction edges were within about 0.8 eV, as often high as low. MgO's was about 3 eV too low, and that of an oxide of Al and Ti 1.5 eV too high. So a change in the barrier for electrons between insulators was no better than predicting none. Where our DFT code holds a lanthanide's 4f shell in the core, it uses pslibrary's PAW files with an added f projector. That projector was set by agreement with VASP, so a repeat in VASP isn't wholly independent.", "caveats": ["The learned potential treated Dy as Y. DFT has Dy with its 4f shell in the core, so the edges leave out any 4f levels.", "By our own rule, a cell is partly crystallised if its cations' strongest Bragg peak is over half a perfect crystal's. Glassy ones have 0.15 to 0.4 of it, and some lie between.", "The hybrid's gaps of these glasses can miss those of real films by about 2 eV either way. Silica's is 9.9 eV against a measured 8.9 (Afanas'ev and Stesmans, 2000), and MgO's barriers on GaN are 2.3 eV for holes and 0.1 for electrons, against a measured 1.2 and 2.8 (Supardan and colleagues, 2019)."], "quench_ps": 14.1, "partly_crystallised": false, "density_g_cm3": 8.036, "optical_permittivity_zz": 3.964, "gap_ev": {"r2scan": 4.181, "hse06": 5.06, "dielectric_dependent_pbe0": 5.847, "dielectric_dependent_pbe0_with_vibrations": 5.9}, "cations": {"Dy": {"anions_around": 7.0, "median_bond_angstrom": 2.334}, "Ta": {"anions_around": 5.875, "median_bond_angstrom": 1.976}}, "largest_force_left_ev_angstrom": 0.049, "structure_from_learned_potential": {"lattice_angstrom": [[11.178, 0.0, 0.0], [0.0, 11.178, 0.0], [0.0, 0.0, 11.178]], "sites_fractional": [["Ta", 0.6901, 0.8753, 0.8196], ["Dy", 0.0163, 0.4033, 0.1573], ["O", 0.6861, 0.9167, 0.9766], ["Dy", 0.5722, 0.558, 0.7967], ["O", 0.1555, 0.0054, 0.5718], ["O", 0.1022, 0.3569, 0.9686], ["O", 0.7009, 0.8283, 0.3188], ["Dy", 0.2211, 0.6048, 0.6449], ["O", 0.9088, 0.1059, 0.2793], ["Ta", 0.4578, 0.29, 0.6828], ["O", 0.7282, 0.0239, 0.1901], ["O", 0.4902, 0.0476, 0.0768], ["Dy", 0.7325, 0.2291, 0.7844], ["O", 0.6805, 0.3582, 0.4124], ["O", 0.94, 0.5714, 0.2529], ["O", 0.0175, 0.1657, 0.4954], ["O", 0.3885, 0.9442, 0.7621], ["O", 0.7304, 0.5854, 0.9039], ["O", 0.5233, 0.5282, 0.0231], ["O", 0.896, 0.3363, 0.8072], ["Dy", 0.0868, 0.8704, 0.1458], ["O", 0.4174, 0.3552, 0.522], ["Ta", 0.699, 0.4909, 0.5362], ["O", 0.9274, 0.8322, 0.2636], ["Ta", 0.66, 0.02, 0.5843], ["O", 0.6602, 0.0348, 0.7686], ["Ta", 0.9993, 0.0506, 0.6289], ["O", 0.0119, 0.7644, 0.0011], ["O", 0.8207, 0.6321, 0.4486], ["O", 0.5391, 0.2517, 0.8399], ["Dy", 0.4713, 0.7376, 0.4887], ["Ta", 0.3783, 0.7899, 0.8142], ["Ta", 0.8259, 0.9545, 0.3327], ["Ta", 0.8597, 0.6686, 0.9636], ["O", 0.1556, 0.4763, 0.7813], ["O", 0.7334, 0.8704, 0.6363], ["O", 0.3112, 0.606, 0.4467], ["Ta", 0.4146, 0.6438, 0.0533], ["O", 0.1254, 0.9999, 0.3037], ["O", 0.5708, 0.5647, 0.451], ["O", 0.9484, 0.0779, 0.0213], ["Dy", 0.5923, 0.8931, 0.1338], ["Dy", 0.9993, 0.5074, 0.4387], ["Ta", 0.0846, 0.1632, 0.3257], ["O", 0.948, 0.5227, 0.0046], ["O", 0.7857, 0.7297, 0.1008], ["O", 0.4272, 0.6885, 0.2249], ["Dy", 0.139, 0.1512, 0.9748], ["O", 0.6326, 0.3939, 0.6699], ["O", 0.2709, 0.5596, 0.0992], ["O", 0.6862, 0.5753, 0.2342], ["O", 0.3769, 0.4435, 0.2931], ["O", 0.5442, 0.2916, 0.1349], ["Ta", 0.2739, 0.6071, 0.2806], ["Ta", 0.2839, 0.3822, 0.4268], ["O", 0.8514, 0.2999, 0.1347], ["O", 0.0521, 0.0857, 0.7856], ["O", 0.2377, 0.2254, 0.3892], ["O", 0.5621, 0.1617, 0.6083], ["O", 0.3277, 0.1943, 0.6902], ["O", 0.3568, 0.6192, 0.8893], ["Dy", 0.2878, 0.4267, 0.9217], ["Ta", 0.8072, 0.6737, 0.2739], ["Ta", 0.8195, 0.1436, 0.0987], ["Ta", 0.0007, 0.4535, 0.8521], ["O", 0.9246, 0.9441, 0.4701], ["O", 0.9871, 0.3238, 0.3412], ["O", 0.1693, 0.9633, 0.9967], ["O", 0.1582, 0.4812, 0.3036], ["O", 0.3103, 0.8482, 0.4873], ["O", 0.0615, 0.6749, 0.5415], ["O", 0.4335, 0.8057, 0.9957], ["O", 0.9819, 0.8866, 0.6739], ["O", 0.339, 0.2402, 0.9795], ["O", 0.4065, 0.4333, 0.7613], ["Dy", 0.1222, 0.8499, 0.4501], ["Dy", 0.0635, 0.8782, 0.8527], ["Dy", 0.5698, 0.4314, 0.272], ["O", 0.5276, 0.9318, 0.532], ["O", 0.1755, 0.7428, 0.2712], ["O", 0.2119, 0.7707, 0.778], ["O", 0.5651, 0.7653, 0.8116], ["O", 0.9511, 0.6041, 0.7872], ["O", 0.8605, 0.4187, 0.5478], ["O", 0.8274, 0.1275, 0.632], ["Dy", 0.8364, 0.2419, 0.4488], ["Dy", 0.3483, 0.0185, 0.5879], ["O", 0.4102, 0.6893, 0.6714], ["Dy", 0.8758, 0.721, 0.6339], ["O", 0.7203, 0.064, 0.4314], ["Ta", 0.5053, 0.1966, 0.0098], ["O", 0.1125, 0.2165, 0.1675], ["O", 0.7014, 0.1741, 0.9793], ["O", 0.8435, 0.8002, 0.8383], ["O", 0.1691, 0.4378, 0.5365], ["O", 0.7024, 0.6162, 0.6555]]}, "structure_after_r2scan": {"lattice_angstrom": [[11.045, 0.007, -0.432], [0.007, 11.14, -0.033], [-0.432, -0.033, 10.966]], "sites_fractional": [["Ta", 0.7371, 0.9119, 0.8109], ["Dy", 0.0127, 0.3928, 0.1542], ["O", 0.7748, 0.9664, 0.9689], ["Dy", 0.5918, 0.5673, 0.7793], ["O", 0.1168, 0.93, 0.6311], ["O", 0.1239, 0.3611, 0.9769], ["O", 0.6848, 0.8278, 0.3007], ["Dy", 0.2402, 0.6025, 0.6431], ["O", 0.9107, 0.09, 0.301], ["Ta", 0.4554, 0.3059, 0.6691], ["O", 0.7274, 0.0238, 0.187], ["O", 0.513, 0.0433, 0.0055], ["Dy", 0.7326, 0.2536, 0.7713], ["O", 0.6867, 0.3563, 0.3994], ["O", 0.8955, 0.5511, 0.2372], ["O", 0.04, 0.1377, 0.5163], ["O", 0.3404, 0.9348, 0.7899], ["O", 0.7359, 0.5398, 0.9208], ["O", 0.4796, 0.4606, 0.0678], ["O", 0.9141, 0.3307, 0.8051], ["Dy", 0.0575, 0.8903, 0.1321], ["O", 0.4219, 0.3681, 0.5031], ["Ta", 0.6996, 0.4948, 0.5189], ["O", 0.9124, 0.8183, 0.2756], ["Ta", 0.6306, 0.0354, 0.5749], ["O", 0.658, 0.0577, 0.7574], ["Ta", 0.9873, 0.0514, 0.6514], ["O", 0.9981, 0.7792, 0.9737], ["O", 0.8083, 0.6317, 0.4317], ["O", 0.5398, 0.2899, 0.8353], ["Dy", 0.4619, 0.737, 0.4758], ["Ta", 0.4088, 0.7868, 0.8395], ["Ta", 0.8111, 0.9482, 0.342], ["Ta", 0.8612, 0.6547, 0.9466], ["O", 0.1661, 0.4801, 0.7804], ["O", 0.7044, 0.8824, 0.6216], ["O", 0.3081, 0.5981, 0.442], ["Ta", 0.4618, 0.6287, 0.0937], ["O", 0.1276, 0.9923, 0.3169], ["O", 0.5632, 0.5569, 0.4259], ["O", 0.9727, 0.0744, 0.0527], ["Dy", 0.622, 0.8927, 0.0708], ["Dy", 0.9906, 0.511, 0.4357], ["Ta", 0.0891, 0.1575, 0.3339], ["O", 0.9744, 0.5276, 0.004], ["O", 0.7804, 0.7342, 0.0804], ["O", 0.4168, 0.6952, 0.2591], ["Dy", 0.1607, 0.1548, 0.9868], ["O", 0.6371, 0.412, 0.6601], ["O", 0.286, 0.5892, 0.0889], ["O", 0.6256, 0.606, 0.1925], ["O", 0.3512, 0.4357, 0.2741], ["O", 0.5649, 0.2452, 0.1571], ["Ta", 0.2593, 0.6146, 0.2643], ["Ta", 0.2722, 0.3879, 0.4175], ["O", 0.8535, 0.2819, 0.1467], ["O", 0.0757, 0.0995, 0.7948], ["O", 0.2405, 0.2201, 0.4087], ["O", 0.5798, 0.1988, 0.6005], ["O", 0.3376, 0.1936, 0.6723], ["O", 0.4512, 0.614, 0.9108], ["Dy", 0.316, 0.4361, 0.9272], ["Ta", 0.7828, 0.6747, 0.2522], ["Ta", 0.8214, 0.1293, 0.091], ["Ta", 0.0192, 0.4527, 0.8504], ["O", 0.9068, 0.9162, 0.4953], ["O", 0.9952, 0.3128, 0.3546], ["O", 0.181, 0.9597, 0.0087], ["O", 0.1383, 0.4898, 0.2951], ["O", 0.2879, 0.8255, 0.5059], ["O", 0.0502, 0.6724, 0.5506], ["O", 0.4462, 0.794, 0.0295], ["O", 0.9124, 0.917, 0.7502], ["O", 0.3494, 0.2424, 0.9741], ["O", 0.3963, 0.4566, 0.7316], ["Dy", 0.0982, 0.832, 0.4425], ["Dy", 0.1154, 0.8717, 0.8427], ["Dy", 0.5463, 0.4109, 0.2631], ["O", 0.4841, 0.9625, 0.529], ["O", 0.1512, 0.7426, 0.2587], ["O", 0.2446, 0.7235, 0.8159], ["O", 0.5854, 0.8414, 0.8593], ["O", 0.9465, 0.6006, 0.7857], ["O", 0.864, 0.4198, 0.5456], ["O", 0.8315, 0.1385, 0.6311], ["Dy", 0.8397, 0.239, 0.447], ["Dy", 0.305, 0.0025, 0.6085], ["O", 0.445, 0.7076, 0.6865], ["Dy", 0.8633, 0.7357, 0.6254], ["O", 0.7084, 0.062, 0.4281], ["Ta", 0.5224, 0.2045, 0.9981], ["O", 0.1247, 0.2166, 0.1804], ["O", 0.7117, 0.1947, 0.964], ["O", 0.781, 0.7432, 0.814], ["O", 0.1665, 0.4415, 0.533], ["O", 0.6936, 0.632, 0.6272]]}, "run_times": ["r²SCAN and HSE06 on the channel's crystal in our DFT code (8 atoms): 8 s on 16 vCPUs (Intel Xeon).", "melt, quench and vibrations of the glass with PET-MAD, 6 runs (96 atoms): 1,437 to 1,904 s each on 4 vCPUs (AMD EPYC).", "r²SCAN relaxation of the glass in our DFT code, 6 runs (96 atoms): 170 to 428 s each on 16 vCPUs (AMD EPYC, Intel Xeon).", "levels of the glass in our DFT code, once with HSE06 and twice with dielectric-dependent PBE0, 6 runs (96 atoms): 178 to 987 s each on 16 vCPUs (AMD EPYC, Intel Xeon).", "melt and quench of the insulator on the channel with PET-MAD, 10 runs (270 atoms): 681 to 1,952 s each on 16 vCPUs (AMD EPYC, Intel Xeon).", "r²SCAN relaxation of the stack in our DFT code, 10 runs (366 atoms): 243 to 495 s each on 16 vCPUs (AMD EPYC, Intel Xeon)."]}